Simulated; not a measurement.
{"film": "amorphous SiO₂ with one OH group to six Si", "gas": "CH₄", "method": "Plane-wave PAW DFT in VASP 6.6.1, at Γ, in fixed periodic cells with one neutral molecule or atom of the gas. The learned potential PET-MAD-S 1.6, with D3, proposed the sites and paths, and chose the optimiser's steps. Any structure here was then relaxed on r²SCAN+rVV10's own forces, with a cutoff of 400 eV and VASP's standard PAW datasets for most non-metals. Those settings also gave the vibrations, and leave multiple bonds such as N₂'s about 1% too long. Energies are single points at those structures, with more accurate datasets and a cutoff of 600 eV, in r²SCAN+rVV10, rev-vdW-DF2, PBE0-D3(BJ) and r²SCAN. The last lacks long-range dispersion, and any of them may prefer another site or path than the first's. Spin is assumed to be absent. Energies have no zero-point or thermal term, unless they say so.", "cells": "The film is modelled by 5 periodic cells, with no surface, which were chosen from 12 for a low energy and a wide gap. Each was built from chosen groups, with no dangling bond, by Wooten, Winer and Weaire's bond switching on our own rough springs, at a chosen 2.15 g/cm³, so its chemistry is assumed, and a deposited film has more defects. The learned potential PET-MAD-S 1.6 then relaxed each, with or without a brief anneal, and kept whichever of 60 or more local disturbances lowered it, and r²SCAN+rVV10 relaxed it to zero stress. This case tried 5 of them, with their atoms relaxed again in VASP.", "check_against_measurements": "This case has no verdict of its own. r²SCAN+rVV10's medians, with zero-point energy, were compared with measurements by marks that were set beforehand. Plain, melt-quenched amorphous SiO₂ passes, against silica glass. For He, Ne, H₂, O₂, Ar and N₂ the barriers to diffusion are off by 0.11 eV (14%) on average, and the permeabilities, at 200 to 1,000 °C, by a factor of 5. With Kr too, the permeabilities' activation energies are off by 0.16 eV (19%). Ar's barriers are too high, and O₂'s and N₂'s too low. SiO₂ of ordinary density that was built by bond switching is too open: its permeabilities are about 30 times too high, and their activation energies just miss their mark of 25%. A looser set of four barriers to diffusion, whose real films may differ from these cells, is off by 44%, and misses its mark of 35%. He's in amorphous ZrSiO₄ is within 1%, and water's is too low by under 10% in SiO₂ and by about a quarter in porous SiCOH, but H₂'s in hydrogenated carbon is six times too high. Against membranes that probably have pores or defects, with no mark, the activation energies of He and H₂ in SiC:H are six to eight times too high, and in the most methylated SiCOH, He's is about 20% too high and CO₂'s a third of the measured one. So a deposited film may pass a gas far more easily than these cells do.", "known_errors": "These are of the barrier to permeation in r²SCAN+rVV10, with percentages of the values' mean size. A case's cells scatter by 0.42 eV (37%) on average, as a standard deviation, so a median of five is itself rough. In cells of 22 films, nearly all of light elements, eight k-points or single points in a second code (our DFT code) each moved it by under 0.01 eV (under 1%) on average. Relaxing at the final settings moved it by 0.02 eV (1%), mostly through one cell that fell by a fifth. In the learned potential, eight copies of the cell with one molecule lowered it by 0.04 eV (3%) on average, and by up to 0.12 eV, in the 20 that converged. A harder search from another seed gave the same value, to 0.03 eV, in 24 of 28 cells, a lower one in two, a higher one in one, and no path in one. ", "film_alone": {"atoms_in_a_cell": {"Si": 36, "O": 75, "H": 6}, "density_g_per_cm3": 2.19, "median_gap_at_Γ_eV": {"r²SCAN+rVV10": 6.13, "rev-vdW-DF2": 5.36, "PBE0-D3(BJ)": 8.2, "r²SCAN": 6.26}}, "definitions": "A cell's path is the lowest that was found on which the gas can go on without end, in any one direction, through the periodic film. A window is a narrow place between two voids, and a top is a maximum of the energy along a path. The barrier to permeation is the highest top's energy minus the free gas's, and is negative where the whole path lies below that. The barrier to diffusion is that top's energy minus the cell's lowest site's, for a gas that has come to equilibrium among the sites. The gas has to stay whole, with no new covalent bond, though it may bind to a metal's ion, and H₂O, NH₃, HF and H₂ to any cation. Nothing here includes pinholes, cracks, grain boundaries, pores wider than a cell or transport after a reaction, any of which can carry far more in a real film. The potential searched the windows, dropping any hop in which the gas reacts, and it alone shows that a path joins up. DFT converged those of its tops that could be the highest, and their rivals, and then relaxed to both sides of the highest. A ring is a loop of the film's bonds at that top. The gas is followed in straight lines from the top to the minima on both sides, and may cross the smallest ring well before or after the top, which counts only if that ring is still whole. A larger ring is also named if one was found around the gas at the top. A top's lowest vibration is taken for the one along the path, and is left out. The gas's vibrations are harmonic, with the film held. One whose force constant is negative or under 0.05 eV/Å² is listed as soft, and is raised to that wherever it's used. The film's strain energy is that of its atoms as they stand, with the gas taken away, minus the relaxed film's. Two of the film's atoms count as bonded up to 0.33 Å beyond their covalent radii's sum, but not a metal to a metal, Si or Ge, nor two cations that only share an edge. A bond is listed as broken or made only if their distance also changes by more than 0.5 Å.", "cells_with_a_value": 5, "doubts": ["Some of these results are doubtful; see the notes after them."], "median_barrier_to_permeation_eV": {"r²SCAN+rVV10": 0.86, "rev-vdW-DF2": 0.9, "PBE0-D3(BJ)": 0.9, "r²SCAN": 1.15}, "methods_with_dispersion_agree_on_that": {"on_the_sign": true, "spread_eV": 0.04, "as_a_percent_of_r²SCAN+rVV10's": 5}, "median_barrier_to_diffusion_eV": {"r²SCAN+rVV10": 1.13, "rev-vdW-DF2": 1.24, "PBE0-D3(BJ)": 1.16, "r²SCAN": 1.16}, "r²SCAN+rVV10's_medians_with_the_gas's_zero-point_energy_eV": {"permeation": 0.94, "diffusion": 1.19}, "rough_permeability": {"about": "By transition-state theory at each cell's highest top alone: (kT/h) × (q_top/q_gas) × exp(−E/kT) × L²/(3V) ÷ RT. E is the barrier to permeation with no zero-point energy, L the path's repeat and V the cell's volume. q_top is the partition function of the gas's vibrations there, less the lowest, and q_gas the free ideal gas's in a unit volume, both from the bottoms of their wells. Every method takes r²SCAN+rVV10's vibrations. For a dilute gas, the flux through a film is this times the difference in pressure, divided by the thickness. It leaves out other paths and tops, tunnelling, the film's own motion and any change in the film on heating. It's therefore uncertain by a power of ten at best, and by many where the barrier is high, the film is cold or the cells differ.", "median_log10_of_mol_per_m_s_Pa": {"25 °C": {"r²SCAN+rVV10": -30.6, "rev-vdW-DF2": -31.8, "PBE0-D3(BJ)": -31.3, "r²SCAN": -35.5}, "200 °C": {"r²SCAN+rVV10": -24.7, "rev-vdW-DF2": -25.5, "PBE0-D3(BJ)": -25.1, "r²SCAN": -27.8}, "400 °C": {"r²SCAN+rVV10": -21.6, "rev-vdW-DF2": -22.3, "PBE0-D3(BJ)": -21.9, "r²SCAN": -23.8}}, "r²SCAN+rVV10's_in_each_cell": {"25 °C": [-52.8, -27.0, -46.3, -29.5, -30.6], "200 °C": [-38.9, -22.5, -34.8, -24.1, -24.7], "400 °C": [-31.9, -20.1, -29.0, -21.3, -21.6]}}, "by_cell": {"cell 1": {"search": "The potential tried 74 windows and relaxed 54 hops among 59 sites, in 48,987 force calls. The path repeats after 12.0 Å. DFT was run at 1 of its 5 tops, and at 2 of rival paths.", "highest_top": {"energy_above_the_free_gas_eV": {"r²SCAN+rVV10": 2.1, "rev-vdW-DF2": 2.15, "PBE0-D3(BJ)": 2.16, "r²SCAN": 2.4}, "r²SCAN+rVV10": {"it_is": "a converged saddle", "zero-point_energy_above_the_free_gas's_eV": 0.14, "gas's_wavenumbers_per_cm": [240, 290, 330, 420, 490, 1330, 1350, 1370, 1560, 1610, 3070, 3190, 3230, 3240], "gas's_bonds_Å": [1.081, 1.081, 1.083, 1.088], "nearest_contacts_Å": "H···H 1.77, H···O 1.94, H···H 2.03, H···O 2.20, H···O 2.26, H···Si 2.30", "gas's_Bader_charge": 0.0, "from_its_centre_to_the_untouched_film's_nearest_atom_Å": 0.72, "film's_largest_move_Å": "H 1.77", "film's_strain_energy_eV": 1.54, "film's_bonds_changed": "none", "gas's_atoms_from_its_centre_Å": "C 0.00 0.00 -0.01; H -0.12 -1.07 -0.12; H 0.60 0.15 0.88; H -0.93 0.50 0.21; H 0.45 0.42 -0.90", "film's_atoms_within_4_Å_of_that_centre": "H -2.01 -0.42 -0.85; H 1.50 1.91 0.39; O -2.29 -1.33 -0.71; O 2.34 1.55 0.07; O 2.56 -1.11 -0.58; Si 2.86 0.07 0.51; O -0.63 0.20 2.94; O -2.71 1.12 0.67; O 0.73 -1.72 -2.45; O 2.42 -0.24 2.06; O -0.06 2.55 1.93; H -2.57 2.08 0.78; Si 2.31 -1.46 -2.15; O -2.37 -1.47 2.12; Si -3.00 -1.79 0.68; Si -0.11 1.68 3.30; O -0.64 -3.55 -1.12; Si -0.43 -2.85 -2.58; Si -2.07 -0.41 3.29"}}, "barrier_to_diffusion_eV": {"r²SCAN+rVV10": 2.41, "rev-vdW-DF2": 2.45, "PBE0-D3(BJ)": 2.49, "r²SCAN": 2.48}, "the_step_across_that_top_in_r²SCAN+rVV10": {"gas's_move_Å": 7.1, "film's_largest_move_Å": 0.3, "smallest_ring_found_that_the_gas_passes_through": "Si₈O₈", "larger_ring_found_around_the_gas_at_the_top": "Si₁₀O₁₀", "top_above_the_minima_on_its_two_sides,_at_the_relaxations'_settings_eV": [2.19, 1.95]}}, "cell 2": {"search": "The potential tried 73 windows and relaxed 63 hops among 52 sites, in 48,161 force calls. The path repeats after 11.9 Å. DFT was run at 2 of its 9 tops, and at 14 of rival paths.", "highest_top": {"energy_above_the_free_gas_eV": {"r²SCAN+rVV10": 0.62, "rev-vdW-DF2": 0.75, "PBE0-D3(BJ)": 0.63, "r²SCAN": 0.89}, "r²SCAN+rVV10": {"it_is": "a converged saddle", "zero-point_energy_above_the_free_gas's_eV": 0.1, "gas's_wavenumbers_per_cm": [190, 220, 280, 310, 350, 1310, 1330, 1340, 1560, 1560, 3060, 3160, 3190, 3330], "gas's_bonds_Å": [1.074, 1.085, 1.088, 1.089], "nearest_contacts_Å": "H···O 2.11, H···H 2.22, H···O 2.26, H···O 2.39, H···O 2.42, H···O 2.43", "gas's_Bader_charge": 0.0, "from_its_centre_to_the_untouched_film's_nearest_atom_Å": 2.35, "film's_largest_move_Å": "O 0.97", "film's_strain_energy_eV": 0.4, "film's_bonds_changed": "none", "gas's_atoms_from_its_centre_Å": "C 0.00 0.00 0.00; H 0.10 -1.05 -0.27; H -0.39 0.08 1.00; H -0.68 0.46 -0.71; H 0.98 0.48 -0.01", "film's_atoms_within_4_Å_of_that_centre": "O 1.65 -0.53 -2.12; H -1.63 2.41 -0.26; O -2.48 0.85 1.38; O 2.58 -1.48 0.23; O -0.59 -0.06 3.09; O 0.06 1.61 -2.71; O -3.01 0.17 -1.13; O 1.23 -1.79 2.47; Si 1.53 0.92 -2.82; Si 2.79 -1.39 -1.37; Si -3.45 -0.03 0.41; Si -0.25 -1.64 3.10; O -1.66 2.92 -1.07; O -1.31 -2.45 2.19; Si -1.86 0.90 2.89; Si 2.08 -2.54 1.34; Si -0.39 3.04 -2.06; O -3.32 -1.60 0.76; O 2.60 1.89 -2.06; O -1.68 -3.50 -0.24; Si -2.40 -2.88 1.10; O 1.23 -3.73 0.67"}}, "barrier_to_diffusion_eV": {"r²SCAN+rVV10": 1.0, "rev-vdW-DF2": 1.1, "PBE0-D3(BJ)": 1.02, "r²SCAN": 1.01}, "the_step_across_that_top_in_r²SCAN+rVV10": {"gas's_move_Å": 3.6, "film's_largest_move_Å": 0.9, "smallest_ring_found_that_the_gas_passes_through": "Si₁₀O₁₀", "larger_ring_found_around_the_gas_at_the_top": "Si₁₂O₁₂", "top_above_the_minima_on_its_two_sides,_at_the_relaxations'_settings_eV": [1.0, 0.16]}}, "cell 3": {"search": "The potential tried 73 windows and relaxed 100 hops among 69 sites, in 73,296 force calls. The path repeats after 16.5 Å. DFT was run at 2 of its 12 tops, and at 8 of rival paths.", "highest_top": {"energy_above_the_free_gas_eV": {"r²SCAN+rVV10": 1.7, "rev-vdW-DF2": 1.76, "PBE0-D3(BJ)": 1.72, "r²SCAN": 1.99}, "r²SCAN+rVV10": {"it_is": "a converged saddle", "zero-point_energy_above_the_free_gas's_eV": 0.16, "gas's_wavenumbers_per_cm": [290, 350, 370, 440, 600, 1340, 1350, 1360, 1570, 1580, 3070, 3180, 3200, 3400], "gas's_bonds_Å": [1.065, 1.083, 1.085, 1.088], "nearest_contacts_Å": "H···O 2.04, H···O 2.18, H···O 2.28, H···O 2.35, H···O 2.39, H···O 2.47", "gas's_Bader_charge": 0.01, "from_its_centre_to_the_untouched_film's_nearest_atom_Å": 2.1, "film's_largest_move_Å": "H 1.38", "film's_strain_energy_eV": 0.83, "film's_bonds_changed": "none", "gas's_atoms_from_its_centre_Å": "C 0.00 0.00 0.00; H -0.35 0.32 -0.98; H -0.72 0.31 0.76; H 0.98 0.44 0.16; H 0.10 -1.06 0.04", "film's_atoms_within_4_Å_of_that_centre": "O -0.37 2.47 0.14; O -0.43 -1.92 -1.73; O 1.07 -1.16 2.22; O 1.03 1.61 2.20; Si 0.63 0.23 2.95; Si 0.78 2.86 1.21; O 2.10 0.79 -2.33; O 0.26 -3.18 0.52; H 1.70 1.67 -2.22; Si -1.88 -1.53 -2.30; O -0.97 0.17 3.27; O -1.90 -0.02 -2.86; Si 0.24 -3.26 -1.13; Si 0.70 -2.74 2.03; Si -1.83 2.96 -0.34; O -3.05 -1.62 -1.16; O -1.95 2.57 -1.91; O -3.07 2.21 0.41; O 3.85 0.58 -0.27; O 2.15 3.25 0.47; Si 3.52 0.26 -1.83"}}, "barrier_to_diffusion_eV": {"r²SCAN+rVV10": 1.99, "rev-vdW-DF2": 2.0, "PBE0-D3(BJ)": 1.98, "r²SCAN": 2.0}, "the_step_across_that_top_in_r²SCAN+rVV10": {"gas's_move_Å": 4.4, "film's_largest_move_Å": 0.7, "smallest_ring_found_that_the_gas_passes_through": "Si₇O₇", "top_above_the_minima_on_its_two_sides,_at_the_relaxations'_settings_eV": [1.77, 0.69]}}, "cell 4": {"search": "The potential tried 71 windows and relaxed 28 hops among 49 sites, in 20,609 force calls. The path repeats after 12.1 Å. DFT was run at 2 of its 4 tops, and at 1 of rival paths.", "highest_top": {"energy_above_the_free_gas_eV": {"r²SCAN+rVV10": 0.76, "rev-vdW-DF2": 0.9, "PBE0-D3(BJ)": 0.79, "r²SCAN": 1.04}, "r²SCAN+rVV10": {"it_is": "a converged saddle", "zero-point_energy_above_the_free_gas's_eV": 0.11, "gas's_wavenumbers_per_cm": [180, 190, 280, 380, 410, 1320, 1330, 1350, 1560, 1570, 3070, 3180, 3190, 3260], "gas's_bonds_Å": [1.078, 1.085, 1.086, 1.086], "nearest_contacts_Å": "H···O 2.02, H···O 2.28, H···O 2.33, H···O 2.40, H···H 2.48, H···O 2.53", "gas's_Bader_charge": 0.01, "from_its_centre_to_the_untouched_film's_nearest_atom_Å": 2.37, "film's_largest_move_Å": "O 0.58", "film's_strain_energy_eV": 0.41, "film's_bonds_changed": "none", "gas's_atoms_from_its_centre_Å": "C 0.00 0.00 0.00; H -0.62 0.82 0.34; H -0.46 -0.43 -0.88; H 0.10 -0.76 0.76; H 0.99 0.37 -0.23", "film's_atoms_within_4_Å_of_that_centre": "O 0.79 1.05 -2.45; O 1.08 -1.60 -2.09; O -0.94 0.47 2.69; O -0.81 -2.18 1.88; O 0.99 2.89 -0.47; Si 1.70 -0.25 -2.74; H -1.38 -2.68 1.28; Si -1.38 -1.07 2.91; Si 0.78 2.62 -2.05; O -0.44 2.96 1.75; O 2.02 2.16 1.89; Si 1.04 3.17 1.11; Si -1.42 2.02 2.66; O 3.19 0.02 -2.16; Si 1.50 -3.15 -1.84"}}, "barrier_to_diffusion_eV": {"r²SCAN+rVV10": 1.11, "rev-vdW-DF2": 1.24, "PBE0-D3(BJ)": 1.16, "r²SCAN": 1.16}, "the_step_across_that_top_in_r²SCAN+rVV10": {"gas's_move_Å": 4.2, "film's_largest_move_Å": 0.2, "smallest_ring_found_that_the_gas_passes_through": "Si₁₀O₁₀", "top_above_the_minima_on_its_two_sides,_at_the_relaxations'_settings_eV": [1.13, 0.57]}}, "cell 5": {"search": "The potential tried 71 windows and relaxed 21 hops among 32 sites, in 22,734 force calls. The path repeats after 12.0 Å. DFT was run at 3 of its 9 tops, and at 0 of rival paths.", "highest_top": {"energy_above_the_free_gas_eV": {"r²SCAN+rVV10": 0.86, "rev-vdW-DF2": 0.9, "PBE0-D3(BJ)": 0.9, "r²SCAN": 1.15}, "r²SCAN+rVV10": {"it_is": "a converged saddle", "zero-point_energy_above_the_free_gas's_eV": 0.08, "gas's_wavenumbers_per_cm": [140, 200, 250, 310, 360, 1320, 1320, 1330, 1550, 1550, 3040, 3140, 3160, 3210], "gas's_bonds_Å": [1.084, 1.087, 1.09, 1.09], "nearest_contacts_Å": "H···O 2.27, H···H 2.39, H···O 2.43, H···O 2.60, H···O 2.64, H···O 2.64", "gas's_Bader_charge": 0.01, "from_its_centre_to_the_untouched_film's_nearest_atom_Å": 0.54, "film's_largest_move_Å": "H 3.21", "film's_strain_energy_eV": 0.84, "film's_bonds_changed": "none", "gas's_atoms_from_its_centre_Å": "C 0.00 0.00 0.00; H 0.60 0.91 0.01; H 0.14 -0.54 0.93; H 0.33 -0.63 -0.83; H -1.05 0.26 -0.11", "film's_atoms_within_4_Å_of_that_centre": "O 2.41 0.10 1.50; O -2.15 -0.86 -1.76; O -1.70 0.70 2.48; O -1.38 1.58 -2.33; O 0.60 1.89 2.45; H -0.06 3.20 0.12; Si -1.53 0.07 -2.92; H -2.06 -1.82 -1.85; O 3.27 -0.34 -0.97; O -0.04 -0.35 -3.42; Si 1.93 1.02 2.74; Si 3.64 0.29 0.47; Si -0.90 1.97 3.05"}}, "barrier_to_diffusion_eV": {"r²SCAN+rVV10": 1.13, "rev-vdW-DF2": 1.08, "PBE0-D3(BJ)": 1.15, "r²SCAN": 1.15}, "the_step_across_that_top_in_r²SCAN+rVV10": {"gas's_move_Å": 2.8, "film's_largest_move_Å": 0.4, "smallest_ring_found_that_the_gas_passes_through": "Si₁₀O₁₀", "top_above_the_minima_on_its_two_sides,_at_the_relaxations'_settings_eV": [0.42, 0.03]}}}, "notes_on_the_results": {"doubts": ["At cell 3's highest top, the film has settled 0.08 eV below its first form, even with the gas taken out, so that energy counts from the settled film.", "The search in cell 3 stopped at its limit, so a lower path is more likely to have been missed there."]}, "run_times": ["r²SCAN+rVV10 relaxation and vibrations of the free gas, in VASP (5 atoms): 632 s on 16 vCPUs (Intel Xeon).", "single points in r²SCAN+rVV10, then rev-vdW-DF2, then r²SCAN, then PBE0-D3(BJ), in VASP, 17 runs (5 to 122 atoms): 166 to 1,909 s each on 16 vCPUs (AMD EPYC, Intel Xeon).", "r²SCAN+rVV10 relaxation of the film alone, in VASP, 10 runs (117 atoms): 204 to 1,055 s each on 16 vCPUs (AMD EPYC, Intel Xeon).", "the search for sites and paths with the learned potential PET-MAD-S 1.6, 5 runs (122 atoms): 3,518 to 9,437 s each on 16 vCPUs (AMD EPYC, Intel Xeon).", "r²SCAN+rVV10 relaxation of the gas at a site, in VASP, 19 runs (122 atoms): 146 to 496 s each on 16 vCPUs (AMD EPYC, Intel Xeon).", "r²SCAN+rVV10 search for the saddle at a top, in VASP, 35 runs (122 atoms): 298 to 1,824 s each on 16 vCPUs (AMD EPYC, Intel Xeon).", "r²SCAN+rVV10 relaxations from both sides of the highest top, in VASP, 5 runs (122 atoms): 1,020 to 1,903 s each on 16 vCPUs (AMD EPYC).", "single points in r²SCAN+rVV10, in VASP, 10 runs (117 atoms): 210 to 415 s each on 16 vCPUs (AMD EPYC, Intel Xeon).", "r²SCAN+rVV10 vibrations of the gas in the held film, in VASP, 10 runs (122 atoms): 1,300 to 2,653 s each on 16 vCPUs (AMD EPYC, Intel Xeon)."]}